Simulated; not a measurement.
{"formula": "VMo6", "space_group": "R-3m", "property": "plasma frequency and Fermi velocity", "method": {"name": "r²SCAN", "program": "The DFT code and BoltzTraP2 26.3.1", "known_error": "In our tests on 28 metals, its plasma frequencies missed the measured ones by 13% in the median and were mostly too high, most of all in the magnets Fe and FeSn, at 1.7 and 2.6 times the measured."}, "notes": ["BoltzTraP2 interpolated the bands from 3806 irreducible k-points. The sums over the Fermi surface are at 300 K, without spin–orbit coupling. The plasma frequency is Drude's, unscreened. All electrons are taken to have one mean free path λ, which isn't calculated. Correlations that make electrons heavier are left out."], "structure": {"cell": {"a": 4.424, "c": 18.951}, "sites": [["V", "3a", 0, 0, 0], ["Mo", "6c", 0, 0, 0.1425], ["Mo", "6c", 0, 0, 0.2862], ["Mo", "6c", 0, 0, 0.4273]], "relaxed_in": "r²SCAN", "starting_structure": "a calculated one from the Alexandria database"}, "values": {"plasma_frequency_eV": 7.02, "rms_fermi_velocity_1e5_m_per_s": 7.57, "resistivity_times_mean_free_path_1e-16_ohm_m2": 8.01, "lowest_plasma_frequency_eV": 6.99, "highest_plasma_frequency_eV": 7.07, "resistivity_times_mean_free_path_along_best_axis_1e-16_ohm_m2": 7.79, "resistivity_times_mean_free_path_along_worst_axis_1e-16_ohm_m2": 8.13}, "ground_state": {"method": "r²SCAN", "program": "dft", "energy_above_hull_meV_per_atom": 2, "magnetic_order": "none"}, "notes_on_the_results": {"notes": ["The plasma frequency is 6.99 eV in the ab plane and 7.07 along c, with a root mean square of 7.02. On their own k-mesh, these sums have 0.50 states per eV and atom at the Fermi level.", "The resistivity times λ is 8.13 × 10⁻¹⁶ Ω m² in the ab plane and 7.79 along c, with a harmonic mean of 8.01."]}, "run_times": {"this_property": ["r²SCAN single point with band energies, 2 runs (7 atoms, 500 k-points): 12 s (bands at 98 k-points) and 17 s (bands at 213 k-points) on 4 vCPUs (AMD EPYC).", "r²SCAN single point with band energies, 9 runs (7 atoms, 500 k-points): from 7 s (bands at 320 k-points) to 14 s (bands at 1,268 k-points) on 16 vCPUs (AMD EPYC), summing to 97 s.", "BoltzTraP2, band interpolation and Boltzmann transport, 4 runs (7 atoms, 5 bands): from 12 s (98 irreducible k-points) to 22 s (1,513 irreducible k-points) on 4 vCPUs (AMD EPYC), summing to 59 s.", "BoltzTraP2, band interpolation and Boltzmann transport (7 atoms, 5 bands, 3,806 irreducible k-points): 75 s on 32 vCPUs (AMD EPYC).", "Together these used 72 vCPU-minutes."]}}